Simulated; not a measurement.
{"formula": "CsCd4As3", "space_group": "P4/mmm", "property": "infrared spectrum", "method": {"name": "r²SCAN+rVV10, from the harmonic vibrations at Γ and the Born charges, with the response to a field in r²SCAN", "program": "dft", "known_error": "In our tests of r²SCAN on 200 measured infrared and Raman lines of 41 crystals, half of the frequencies were within 1.6% and nine in ten within 7%, soft ones worst, but no intensity was compared with a measurement."}, "notes": ["By symmetry, the optical modes are 2A1g + B1g + 3Eg, seen in Raman spectra alone; 3A2u + 4Eu, seen in infrared spectra alone; and B2u, seen in neither.", "Only a few kinds of bond are examined in naming a mode's motion, so it may also stretch others.", "The lines are at their harmonic, transverse frequencies. Stability away from Γ wasn't calculated. Intensities are areas, averaged over directions and for a mole of the formula as it's written. A relative one has the largest as 100, and is null where symmetry forbids the line. Brackets give the direction of the field that is absorbed. Only the main shares of the kinetic energy are given."], "caution": "The crystal's structure or ground state is in some doubt; see the notes after the results.", "values": {"infrared_active_lines": 7, "strongest_line_cm-1": 106, "its_intensity_km_per_mol": 1174, "total_intensity_km_per_mol": 1829, "highest_polar_longitudinal_frequency_cm-1": 191, "lines": [{"frequency_cm-1": 42, "symmetry": "Eg", "relative_intensity": null, "raman_active": true, "kinetic_energy": "Cd 73%, As 27%"}, {"frequency_cm-1": 43, "symmetry": "Eu (⊥ c)", "relative_intensity": 0, "raman_active": false, "kinetic_energy": "Cs 66%, Cd 23%"}, {"frequency_cm-1": 58, "symmetry": "Eu (⊥ c)", "relative_intensity": 2, "raman_active": false, "kinetic_energy": "Cd 45%, As 37%, Cs 18%"}, {"frequency_cm-1": 61, "symmetry": "A2u (∥ c)", "relative_intensity": 6, "raman_active": false, "kinetic_energy": "Cs 83%"}, {"frequency_cm-1": 68, "symmetry": "B2u", "relative_intensity": null, "raman_active": false, "kinetic_energy": "Cd 100%"}, {"frequency_cm-1": 85, "symmetry": "A1g", "relative_intensity": null, "raman_active": true, "kinetic_energy": "Cd 67%, As 33%"}, {"frequency_cm-1": 90, "symmetry": "Eg", "relative_intensity": null, "raman_active": true, "kinetic_energy": "Cd 83%, As 17%"}, {"frequency_cm-1": 92, "symmetry": "B1g", "relative_intensity": null, "raman_active": true, "kinetic_energy": "Cd 100%"}, {"frequency_cm-1": 106, "symmetry": "Eu (⊥ c)", "relative_intensity": 100, "raman_active": false, "kinetic_energy": "As 70%, Cd 30%", "motion": "stretches Cd–As"}, {"frequency_cm-1": 167, "symmetry": "Eg", "relative_intensity": null, "raman_active": true, "kinetic_energy": "As 56%, Cd 44%", "motion": "stretches Cd–As"}, {"frequency_cm-1": 169, "symmetry": "Eu (⊥ c)", "relative_intensity": 32, "raman_active": false, "kinetic_energy": "As 53%, Cd 47%", "motion": "stretches Cd–As"}, {"frequency_cm-1": 169, "symmetry": "A2u (∥ c)", "relative_intensity": 3, "raman_active": false, "kinetic_energy": "As 93%", "motion": "stretches Cd–As"}, {"frequency_cm-1": 178, "symmetry": "A2u (∥ c)", "relative_intensity": 13, "raman_active": false, "kinetic_energy": "As 70%, Cd 29%", "motion": "stretches Cd–As"}, {"frequency_cm-1": 187, "symmetry": "A1g", "relative_intensity": null, "raman_active": true, "kinetic_energy": "As 67%, Cd 33%", "motion": "stretches Cd–As"}]}, "structure": {"cell": {"a": 4.498, "c": 10.788}, "sites": [["Cs", "1a", 0, 0, 0], ["Cd", "4i", 0, 0.5, 0.3365], ["As", "1b", 0, 0, 0.5], ["As", "2h", 0.5, 0.5, 0.1981]], "relaxed_in": "r²SCAN+rVV10", "starting_structure": "a measured one from the Crystallography Open Database"}, "ground_state": {"method": "r²SCAN+rVV10", "program": "dft", "energy_above_hull_meV_per_atom": 0, "magnetic_order": "none"}, "notes_on_the_results": {"notes": ["The Born charges, as means over directions and each element's atoms, are 1.69 for Cs, 1.98 for Cd and −3.21 for As. A line's dipole needn't follow from the mean Born charges, since their principal values run from 1.33 to 2.41 for Cs, from 0.97 to 2.62 for Cd and from −4.49 to −1.98 for As.", "The remaining notes are on the crystal's structure and ground state.", "An estimate puts this formula's other structure higher. It rests on a stored DFT result in the DFT code's r²SCAN, shifted by a fit to the scale of the DFT code's r²SCAN+rVV10. Only the shift depends on a structure that a learned potential relaxed.", "At its size, the gap in r²SCAN+rVV10 is typically 20 to 40% too narrow, by our tests, and can be under half the real one."]}, "run_times": {"this_property": ["r²SCAN+rVV10 finite-difference Γ-point phonons with their ground state (8 atoms, 196 k-points): 44 s on 16 vCPUs (AMD EPYC).", "r²SCAN DFPT permittivity and Born charges with their ground state (8 atoms, 196 k-points, 768-point k-mesh for the density and further k-points of its own for the field's response): 40 s on 16 vCPUs (AMD EPYC).", "Together these used 22 vCPU-minutes."]}}